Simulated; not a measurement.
{"formula": "SnBr4", "space_group": "P2_1/c", "property": "Bader charges", "method": {"name": "r²SCAN+rVV10, with Bader's analysis of the density", "program": "our DFT code", "known_error": "In our tests on over 100 crystals, our DFT code's and VASP's mean charges of an element differed by 0.01 e in the median, and by about 0.3 e at most, in perchlorates, where our DFT code's match a calculation with all the electrons."}, "notes": ["A Bader charge is not an oxidation state: in a salt it's usually smaller, and in an alloy it also counts how the atoms share the space.", "Our own script averages the atoms' charges, and gives any maximum of the density on a bond between two like atoms of a non-metal or metalloid to those atoms.", "The values leave out spin–orbit coupling.", "The remaining notes are on the crystal's structure and ground state.", "In a crystal of molecules, the gap in r²SCAN+rVV10 was typically 35 to 45% narrower than by G₀W₀ in our tests.", "With spin–orbit coupling a gap in r²SCAN+rVV10 is usually too narrow, so it needn't be nearer the real one than the gap without."], "values": {"mean_charges_e": {"Sn": 1.73, "Br": -0.43}, "mean_basin_volumes_Å3": {"Sn": 18.4, "Br": 39.6}}, "structure": {"cell": {"a": 10.202, "b": 6.887, "c": 10.314, "beta": 101.89}, "sites": [["Sn", "4e", 0.2528, 0.08, 0.1292], ["Br", "4e", 0.0632, 0.5879, 0.6932], ["Br", "4e", 0.187, 0.0842, 0.5676], ["Br", "4e", 0.3126, 0.5907, 0.4409], ["Br", "4e", 0.4445, 0.0767, 0.3178]], "relaxed_in": "r²SCAN+rVV10", "starting_structure": "a measured one from the Crystallography Open Database"}, "ground_state": {"method": "r²SCAN+rVV10", "program": "our DFT code", "energy_above_hull_meV_per_atom": 0, "magnetic_order": "none"}, "notes_on_the_results": {"notes": ["The remaining notes are on the crystal's structure and ground state.", "Its volume ends 9% smaller than in the measured structure from which it began. The calculation leaves out thermal and zero-point expansion."]}, "run_times": {"this_property": ["Our DFT code, r²SCAN+rVV10 single point with Bader charges (20 atoms, 54 k-points): 15 s on 16 vCPUs (AMD EPYC)."]}}